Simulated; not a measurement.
{"material": "amorphous Ti₀.₆La₀.₄O₁.₁N₀.₄₇ on GaN", "family": "amorphous insulators on GaN and silicon carbide", "design": {"channel": "GaN", "host": "Ti", "guest": "La", "share": 0.4, "nitrogen": 0.3}, "what": "one cell of amorphous Ti₀.₆La₀.₄O₁.₁N₀.₄₇", "formula": "La16Ti24N18O45", "method": "Quenched from the melt with the learned potential PET-MAD, which also gave the vibrations, and relaxed with its cell in r²SCAN (our DFT code). The gap with vibrations is from one snapshot, so its difference from the gap at rest is noisy. A gap is at Γ. It passes over one filled level for every 20 anions, and up to as many empty ones that are spread over fewer than ten atoms. The optical permittivity is from r²SCAN in VASP.", "check_against_measurements": {"summary": "Barriers for holes were compared with 18 photoemission values from three groups, mostly of simple oxides on GaN. A change of insulator within one group's values was 0.63 eV off, against 1.03 eV for predicting no change, but among the metal oxides alone it was hardly better than predicting no change. Barriers for electrons failed the same check (1.6 eV off, no better than no change), and oxynitrides, the interface's own dipole and the other properties are unchecked.", "properties": {"barrier for holes": {"bar": "missed, with an error in a change of 0.63 eV, where 0.5 was allowed and predicting no change gives 1.03", "least_change_taken_as_resolved": "0.65 eV"}}, "failed": {"barrier for electrons": "an error in a change of 1.63 eV, against a bar of 0.50 and 1.60 for predicting no change"}}, "known_limit": "Against 12 measured cases on GaN and SiC, ten of this method's conduction edges were within about 0.8 eV, as often high as low. MgO's was about 3 eV too low, and that of an oxide of Al and Ti 1.5 eV too high. So a change in the barrier for electrons between insulators was no better than predicting none.", "caveats": ["By our own rule, a cell is partly crystallised if its cations' strongest Bragg peak is over half a perfect crystal's. Glassy ones have 0.15 to 0.4 of it, and some lie between.", "The hybrid's gaps of these glasses can miss those of real films by about 2 eV either way. Silica's is 9.9 eV against a measured 8.9 (Afanas'ev and Stesmans, 2000), and MgO's barriers on GaN are 2.3 eV for holes and 0.1 for electrons, against a measured 1.2 and 2.8 (Supardan and colleagues, 2019)."], "quench_ps": 14.1, "partly_crystallised": false, "density_g_cm3": 4.838, "optical_permittivity_zz": 5.244, "gap_ev": {"r2scan": 2.726, "hse06": 3.618, "dielectric_dependent_pbe0": 3.887, "dielectric_dependent_pbe0_with_vibrations": 3.863}, "cations": {"La": {"anions_around": 7.062, "median_bond_angstrom": 2.531}, "Ti": {"anions_around": 4.875, "median_bond_angstrom": 1.93}}, "largest_force_left_ev_angstrom": 0.047, "structure_from_learned_potential": {"lattice_angstrom": [[11.37, 0.0, 0.0], [0.0, 11.37, 0.0], [0.0, 0.0, 11.37]], "sites_fractional": [["O", 0.9931, 0.5511, 0.5628], ["La", 0.8905, 0.0239, 0.5916], ["Ti", 0.5641, 0.3896, 0.418], ["La", 0.1612, 0.551, 0.6904], ["O", 0.8682, 0.6564, 0.1974], ["O", 0.8875, 0.1259, 0.4189], ["O", 0.285, 0.7013, 0.5046], ["La", 0.3635, 0.5813, 0.334], ["La", 0.9315, 0.7078, 0.8991], ["Ti", 0.0574, 0.4392, 0.9768], ["O", 0.0654, 0.7017, 0.2936], ["N", 0.0478, 0.0596, 0.0684], ["La", 0.7355, 0.9272, 0.1911], ["Ti", 0.2329, 0.6038, 0.039], ["O", 0.737, 0.6475, 0.9483], ["O", 0.7111, 0.9399, 0.6731], ["O", 0.7372, 0.7613, 0.3436], ["O", 0.0607, 0.8757, 0.9002], ["Ti", 0.5917, 0.7974, 0.4061], ["O", 0.3777, 0.3612, 0.2721], ["Ti", 0.6617, 0.8096, 0.9579], ["La", 0.9253, 0.3584, 0.4938], ["O", 0.5905, 0.2013, 0.016], ["O", 0.8272, 0.25, 0.9673], ["N", 0.4756, 0.102, 0.198], ["Ti", 0.6172, 0.203, 0.1803], ["O", 0.5835, 0.4535, 0.9845], ["Ti", 0.8545, 0.2966, 0.1151], ["O", 0.3167, 0.7417, 0.012], ["La", 0.7835, 0.4431, 0.8686], ["N", 0.3582, 0.2846, 0.9915], ["O", 0.7099, 0.3492, 0.1791], ["Ti", 0.9796, 0.0828, 0.2962], ["N", 0.5413, 0.7836, 0.5647], ["O", 0.3664, 0.1159, 0.4383], ["N", 0.0756, 0.6521, 0.0494], ["N", 0.8131, 0.8949, 0.9726], ["La", 0.4635, 0.6066, 0.8981], ["O", 0.4283, 0.3875, 0.8046], ["O", 0.7119, 0.3874, 0.48], ["N", 0.9777, 0.2389, 0.2219], ["Ti", 0.9317, 0.6936, 0.6041], ["Ti", 0.6828, 0.3222, 0.643], ["O", 0.432, 0.4773, 0.4912], ["Ti", 0.6561, 0.7916, 0.6874], ["O", 0.2629, 0.8538, 0.2624], ["La", 0.5504, 0.0797, 0.5455], ["O", 0.2256, 0.35, 0.6967], ["O", 0.4794, 0.7426, 0.3105], ["La", 0.1257, 0.8596, 0.1208], ["O", 0.2814, 0.0078, 0.0417], ["N", 0.5616, 0.7813, 0.8212], ["Ti", 0.9106, 0.7687, 0.3306], ["N", 0.2904, 0.8555, 0.7126], ["O", 0.5678, 0.5113, 0.315], ["N", 0.9411, 0.806, 0.4896], ["O", 0.0973, 0.9749, 0.6023], ["N", 0.23, 0.5029, 0.9062], ["N", 0.1591, 0.4551, 0.1421], ["La", 0.4332, 0.896, 0.1664], ["N", 0.9332, 0.9134, 0.259], ["N", 0.1828, 0.0794, 0.8017], ["O", 0.7252, 0.1693, 0.6177], ["O", 0.575, 0.9542, 0.9851], ["O", 0.1313, 0.3098, 0.422], ["Ti", 0.52, 0.3188, 0.9301], ["Ti", 0.3838, 0.7422, 0.6278], ["Ti", 0.0509, 0.1797, 0.7987], ["Ti", 0.0084, 0.5728, 0.1923], ["N", 0.9152, 0.4491, 0.0683], ["O", 0.6061, 0.4952, 0.6947], ["La", 0.6889, 0.5642, 0.1589], ["Ti", 0.099, 0.3338, 0.265], ["O", 0.047, 0.7383, 0.7094], ["La", 0.4012, 0.9696, 0.8618], ["O", 0.5087, 0.0792, 0.7442], ["La", 0.1579, 0.8542, 0.4389], ["O", 0.019, 0.2136, 0.6395], ["O", 0.7535, 0.125, 0.1826], ["La", 0.204, 0.1761, 0.5564], ["Ti", 0.3121, 0.3787, 0.1244], ["O", 0.5557, 0.2434, 0.3443], ["Ti", 0.1858, 0.1405, 0.0395], ["N", 0.3772, 0.5989, 0.7056], ["O", 0.8274, 0.3819, 0.6813], ["O", 0.3767, 0.5345, 0.1128], ["O", 0.5232, 0.3011, 0.5801], ["O", 0.6064, 0.7615, 0.1036], ["O", 0.594, 0.9501, 0.3666], ["Ti", 0.3886, 0.1892, 0.2953], ["O", 0.1149, 0.0544, 0.3693], ["O", 0.641, 0.2929, 0.8087], ["O", 0.9941, 0.4615, 0.3127], ["Ti", 0.1438, 0.9204, 0.7474], ["Ti", 0.267, 0.3471, 0.8587], ["La", 0.6983, 0.0966, 0.8545], ["N", 0.1129, 0.2832, 0.9297], ["N", 0.9217, 0.0747, 0.8117], ["O", 0.7973, 0.7006, 0.6982], ["Ti", 0.4623, 0.4573, 0.6541], ["O", 0.2294, 0.2213, 0.1874], ["O", 0.9932, 0.5088, 0.8412], ["Ti", 0.9519, 0.9902, 0.9469]]}, "structure_after_r2scan": {"lattice_angstrom": [[11.638, -0.08, 0.221], [-0.08, 11.131, -0.21], [0.221, -0.21, 11.517]], "sites_fractional": [["O", 0.002, 0.5506, 0.5641], ["La", 0.8912, 0.0221, 0.5985], ["Ti", 0.5799, 0.4009, 0.426], ["La", 0.1618, 0.5501, 0.6913], ["O", 0.8709, 0.6644, 0.192], ["O", 0.9109, 0.1348, 0.4362], ["O", 0.282, 0.6917, 0.5032], ["La", 0.3728, 0.5708, 0.3319], ["La", 0.9323, 0.707, 0.9021], ["Ti", 0.0591, 0.449, 0.9727], ["O", 0.0545, 0.7165, 0.2886], ["N", 0.0425, 0.0618, 0.0642], ["La", 0.7217, 0.9358, 0.2042], ["Ti", 0.2355, 0.6028, 0.0434], ["O", 0.7419, 0.6456, 0.9553], ["O", 0.7114, 0.9376, 0.6821], ["O", 0.7318, 0.754, 0.3439], ["O", 0.0559, 0.8746, 0.901], ["Ti", 0.5907, 0.7956, 0.4142], ["O", 0.369, 0.3389, 0.2628], ["Ti", 0.6655, 0.8084, 0.9639], ["La", 0.9243, 0.3598, 0.4922], ["O", 0.5827, 0.2044, 0.0126], ["O", 0.8246, 0.2454, 0.9657], ["N", 0.4924, 0.0945, 0.2068], ["Ti", 0.6187, 0.2103, 0.1676], ["O", 0.5755, 0.4529, 0.9814], ["Ti", 0.8552, 0.2956, 0.1133], ["O", 0.3283, 0.7408, 0.0103], ["La", 0.7858, 0.4342, 0.877], ["N", 0.3529, 0.2825, 0.9823], ["O", 0.7122, 0.3579, 0.1683], ["Ti", 0.982, 0.0846, 0.3013], ["N", 0.54, 0.7807, 0.5723], ["O", 0.3771, 0.116, 0.4506], ["N", 0.0796, 0.6532, 0.0448], ["N", 0.8104, 0.8994, 0.971], ["La", 0.4622, 0.6027, 0.8918], ["O", 0.4289, 0.3847, 0.802], ["O", 0.7211, 0.3986, 0.4856], ["N", 0.9611, 0.2381, 0.2269], ["Ti", 0.9347, 0.694, 0.6054], ["Ti", 0.6847, 0.3248, 0.6463], ["O", 0.4366, 0.4675, 0.4886], ["Ti", 0.6579, 0.7839, 0.69], ["O", 0.2597, 0.8334, 0.2556], ["La", 0.549, 0.0723, 0.5712], ["O", 0.236, 0.3495, 0.6907], ["O", 0.4779, 0.7505, 0.319], ["La", 0.1213, 0.8669, 0.1229], ["O", 0.2742, 0.0054, 0.0455], ["N", 0.5738, 0.7734, 0.827], ["Ti", 0.9005, 0.7769, 0.3303], ["N", 0.2902, 0.8522, 0.7156], ["O", 0.5739, 0.5163, 0.3193], ["N", 0.9369, 0.8055, 0.49], ["O", 0.1071, 0.9764, 0.6022], ["N", 0.2332, 0.5052, 0.9038], ["N", 0.1555, 0.4668, 0.1452], ["La", 0.4266, 0.8834, 0.165], ["N", 0.9151, 0.9251, 0.2628], ["N", 0.1802, 0.0748, 0.8217], ["O", 0.7266, 0.1688, 0.613], ["O", 0.5735, 0.9504, 0.9889], ["O", 0.124, 0.3145, 0.4055], ["Ti", 0.5148, 0.3159, 0.9231], ["Ti", 0.3795, 0.7371, 0.622], ["Ti", 0.0557, 0.1805, 0.7937], ["Ti", 0.0088, 0.5785, 0.1909], ["N", 0.9206, 0.4481, 0.0668], ["O", 0.5977, 0.4977, 0.6913], ["La", 0.6943, 0.5745, 0.1602], ["Ti", 0.0845, 0.3406, 0.2543], ["O", 0.0466, 0.7476, 0.705], ["La", 0.3985, 0.9581, 0.8732], ["O", 0.5098, 0.0771, 0.7677], ["La", 0.1558, 0.8405, 0.4345], ["O", 0.0264, 0.2196, 0.642], ["O", 0.749, 0.13, 0.1636], ["La", 0.1918, 0.1767, 0.5283], ["Ti", 0.3018, 0.3645, 0.1219], ["O", 0.5718, 0.2585, 0.3374], ["Ti", 0.1775, 0.1351, 0.0167], ["N", 0.3744, 0.5968, 0.7017], ["O", 0.8251, 0.3871, 0.6844], ["O", 0.3672, 0.5306, 0.1196], ["O", 0.533, 0.2974, 0.5786], ["O", 0.6088, 0.765, 0.1113], ["O", 0.6074, 0.9534, 0.3927], ["Ti", 0.4248, 0.1898, 0.3164], ["O", 0.1204, 0.0422, 0.3538], ["O", 0.6425, 0.2928, 0.807], ["O", 0.9839, 0.4707, 0.3105], ["Ti", 0.145, 0.9176, 0.7448], ["Ti", 0.2669, 0.3468, 0.8522], ["La", 0.6973, 0.0891, 0.8633], ["N", 0.11, 0.2908, 0.9192], ["N", 0.9269, 0.0746, 0.8087], ["O", 0.8003, 0.6985, 0.6975], ["Ti", 0.4594, 0.4507, 0.6522], ["O", 0.1921, 0.2365, 0.1558], ["O", 0.9973, 0.5107, 0.8399], ["Ti", 0.95, 0.9937, 0.9443]]}, "run_times": ["r²SCAN and HSE06 on the channel's crystal in our DFT code (4 atoms): 11 s on 16 vCPUs (Intel Xeon).", "melt, quench and vibrations of the glass with PET-MAD, 6 runs (103 atoms): 1,806 to 2,824 s each on 4 vCPUs (AMD EPYC).", "r²SCAN relaxation of the glass in our DFT code, 6 runs (103 atoms): 212 to 596 s each on 16 vCPUs (AMD EPYC, Intel Xeon).", "levels of the glass in our DFT code, once with HSE06 and twice with dielectric-dependent PBE0, 6 runs (103 atoms): 296 to 743 s each on 16 vCPUs (AMD EPYC, Intel Xeon).", "melt and quench of the insulator on the channel with PET-MAD, 10 runs (286 atoms): 671 to 1,709 s each on 16 vCPUs (AMD EPYC, Intel Xeon).", "r²SCAN relaxation of the stack in our DFT code, 10 runs (376 atoms): 395 to 1,137 s each on 16 vCPUs (AMD EPYC, Intel Xeon)."]}